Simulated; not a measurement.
{"fragment": "Al(CH3)3I", "formula": "AlC3H9I", "face": "θ-CuAl₂(001)", "about": "Part of a network of reactions for the thermal atomic layer deposition of CuAl2 on itself. The slab was cut from the crystal at rev-vdW-DF2's lattice (a = 6.044, c = 4.870 Å), and is 7.1 Å thick, with its lowest 55% of atoms held and Al outermost. In rev-vdW-DF2 it had the lowest surface energy of 29 endings of 9 low-index faces that aren't polar, each in its smallest cell, at chemical potentials midway between those of the film's equilibria with its two neighbouring solids. In rev-vdW-DF2's tests of this slab with Cl, CO and an adatom, a finer k-mesh than the energies' moved an energy of adsorption by up to 0.07 eV (5.8%), a wider cell (where the site was the same) by 0.02 eV (1.8%), and more held layers by 0.10 eV (8.0%), where the percentages are of those energies' mean size. The film is taken to be this form of the crystal, though it may grow in another, or be amorphous.", "method": "Plane-wave PAW DFT. rev-vdW-DF2 made the structures and vibrations, from starts that learned potentials proposed, and r²SCAN+rVV10, optB88-vdW and RPBE are single points on those structures. optB88-vdW is close kin to rev-vdW-DF2, so their agreement shows little, and RPBE has no dispersion, so it binds large fragments too weakly. A star marks what is adsorbed. Each fragment is alone in its cell on a clean face, where a film that grows is crowded and rough. Energies are electronic, with no zero-point energy unless they say so. The slab is Al64Cu24, with its lowest 48 atoms held, in a cell of 1.46 nm² by 27.5 Å, with a dipole correction. Its k-mesh is 3×3 for structures and 3×3 for energies, which are extrapolated from a Gaussian smearing of 0.2 eV. Each energy had a search for lower electronic states. rev-vdW-DF2's also tested for a magnet, and the other methods have spin only where it found one. Free molecules and solids were relaxed in rev-vdW-DF2 too, in cells and meshes of their own, and each method has one cutoff for them and the slab. Atoms count as bonded within 1.22 times the sum of their covalent radii plus 0.1 Å, and hollows of different stacking aren't told apart. Wavenumbers are with the slab held still, so by the reduced mass the stretch of a bond to one of its atoms is too low, by up to about half where that atom is much the lighter.", "search": "The learned potential PET-MAD relaxed 112 starts, which were made by docking it at random sites. It then tried 96 changes to the lowest. Another learned potential relaxed 144 more starts. DFT relaxed 5 of the proposed structures.", "known_errors": ["Against 9 binding energies of H, O and small molecules on Ru, Rh and Ir, derived from measurements, the mean absolute error was 0.33 eV (29% of the mean size) in rev-vdW-DF2, 0.49 (43%) in r²SCAN+rVV10, 0.33 (29%) in optB88-vdW and 0.29 (25%) in RPBE. In rev-vdW-DF2, all of them were too strong. RPBE's error is mostly that of NH₃ and two alkanes, which it binds too weakly or not at all. In rev-vdW-DF2, 7 differences between them of over 0.2 eV (0.61 on average) were 25% off, and 100% had the right sign. So rev-vdW-DF2 missed our pass mark (0.2 eV and 25%, with differences under 50% off and 85% right in sign). Trends between faces are barely tested. No measured case had a halogen, a precursor or a large ligand, or was on Mo or a compound.", "In all 26 whole reactions that were checked against tabulated enthalpies (of metal halides, carbonyls and RuO₄), all four methods put the way from the gaseous precursor to the film too far uphill, by a mean 1.6 to 1.9 eV a molecule (47% to 57% of the mean size). Their spread doesn't show this error, and how it's shared among the steps is unknown.", "A random 75 early fragments were searched again, about three times as hard and from another seed. In rev-vdW-DF2 that found a state over 0.1 eV lower (3% of a mean formation energy) in 6 of them, by at most 0.8 eV. The larger ones among them had had about 50 to 65 starts on PET-MAD, where later ones have 112."], "first_starts_that_became_something_else_on_PET-MAD": {"Al(CH3)3* + I*": 43, "Al(CH3)2I* + CH3*": 15}, "formation_energy_eV": {"reaction": "Al(solid) + 3 CH4(g) + HI(g) → Al(CH3)3I* + 2 H2(g)", "rev-vdW-DF2": -0.46, "r²SCAN+rVV10": -0.43, "optB88-vdW": -0.8, "RPBE": 0.61, "range": "1.41 eV, 245% of their mean size (0.37 eV without RPBE)", "signs": "differ, but only by RPBE's"}, "in_rev-vdW-DF2": {"bonded": "C to 1 Al; I to 1 Al", "bonds_to_the_slab_Å": {"C2–Al(s)": [2.42], "I14–Al(s)": [2.79]}, "own_bonds_Å": {"Al1–C2": 2.05, "Al1–C6": 1.97, "Al1–C10": 1.96, "Al1–I14": 2.82}, "bader_charge_e": -0.82, "bader_charges_e": {"Al1": 2.24, "C2": -0.79, "C6": -0.71, "C10": -0.71, "I14": -0.74}, "work_function_eV": {"clean": 4.06, "with_it": 4.38}, "largest_move_of_a_slab_atom_Å": 0.32, "poses_and_their_eV_above_it_on_the_structures_mesh": [["C to 1 Al; I to 1 Al", 0.0], ["C to 1 Al; I to 1 Al", 0.02]], "structure_Å": "Al1 0.00 0.00 4.10; C2 -0.94 -1.00 2.58; H3 -1.98 -0.63 2.54; H4 -0.25 -0.55 1.83; H5 -0.85 -2.09 2.67; C6 1.96 -0.18 3.94; H7 2.50 0.51 4.61; H8 2.28 -1.21 4.20; H9 2.31 0.02 2.92; C10 -0.96 0.07 5.81; H11 -0.53 0.82 6.49; H12 -2.03 0.30 5.68; H13 -0.89 -0.91 6.33; I14 -0.54 2.52 2.95; Al(s) -1.37 -1.29 0.21; Al(s) -0.31 1.87 0.25"}, "doubts": ["Some of these results are doubtful; see the notes after them."], "notes_on_the_results": {"doubts": ["In DFT 2 of its 5 starts didn't stay whole, and the lowest of those became Al(CH3)3* + I*, so this minimum may be a high and short-lived one, whose energy is no guide to how strongly the face binds it."]}, "run_times": ["a search for a fragment's poses with the learned potential PET-MAD (102 atoms): 971 s on 16 vCPUs (AMD EPYC).", "relaxations with a learned potential, and not DFT (102 atoms): 28 s on one shared H100.", "rev-vdW-DF2 relaxation of a slab, 6 runs (88 to 102 atoms): 45 to 810 s each on 16 vCPUs (AMD EPYC).", "rev-vdW-DF2 single point on a slab, with a search for lower electronic states, 3 runs (88 to 102 atoms): 40 to 333 s each on 16 vCPUs (AMD EPYC).", "r²SCAN+rVV10 single point on a slab, with a search for lower electronic states, 2 runs (88 to 102 atoms): 124 to 219 s each on 16 vCPUs (AMD EPYC).", "optB88-vdW single point on a slab, with a search for lower electronic states, 2 runs (88 to 102 atoms): 56 to 87 s each on 16 vCPUs (AMD EPYC).", "RPBE single point on a slab, with a search for lower electronic states, 2 runs (88 to 102 atoms): 32 to 50 s each on 16 vCPUs (AMD EPYC).", "rev-vdW-DF2 force constants of an adsorbate by finite differences in the DFT code, 3 runs (102 atoms): 874 to 1,016 s each on 16 vCPUs (AMD EPYC)."]}